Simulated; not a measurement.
{"step": "cyclo[CH(SiI3)CHCHCHCH]* → (Cp)* + SiI3*", "abbreviations": {"Cp": "cyclopentadienyl, C5H5"}, "face": "C54-TiSi₂(111)", "about": "Part of a network of reactions for the thermal atomic layer deposition of TiSi2 on itself. The slab was cut from the crystal at rev-vdW-DF2's lattice (a = 4.805, b = 8.267, c = 8.541 Å), and is 6.9 Å thick, with its lowest 42% of atoms held and Si outermost. In rev-vdW-DF2 it had the lowest surface energy of 26 endings of 9 low-index faces that aren't polar, each in its smallest cell, at chemical potentials midway between those of the film's equilibria with its two neighbouring solids. In rev-vdW-DF2's tests of this slab with Cl, CO and an adatom, a finer k-mesh than the energies' moved an energy of adsorption by up to 0.01 eV (1.1%), a wider cell (where the site was the same) by 0.006 eV (0.5%), and more held layers by 0.04 eV (3.5%), where the percentages are of those energies' mean size. The film is taken to be this form of the crystal, though it may grow in another, or be amorphous.", "method": "Plane-wave PAW DFT in our DFT code. rev-vdW-DF2 made the structures and vibrations, from starts that learned potentials proposed, and r²SCAN+rVV10, optB88-vdW and RPBE are single points on those structures. optB88-vdW is close kin to rev-vdW-DF2, so their agreement shows little, and RPBE has no dispersion, so it binds large fragments too weakly. A star marks what is adsorbed. Each fragment is alone in its cell on a clean face, where a film that grows is crowded and rough. Energies are electronic, with no zero-point energy unless they say so. The slab is Ti24Si48, with its lowest 30 atoms held, in a cell of 1.36 nm² by 25 Å, with a dipole correction. Its k-mesh is 2×2 shifted for structures and 3×3 for energies, which are extrapolated from a Gaussian smearing of 0.2 eV. Each energy had a search for lower electronic states. rev-vdW-DF2's also tested for a magnet, and the other methods have spin only where it found one. Wavenumbers are with the slab held still, so by the reduced mass the stretch of a bond to one of its atoms is too low, by up to about half where that atom is much the lighter. Reactants and products are each at their lowest found, and apart, from runs that aren't among those timed here. For a metal complex that any cycle doses, a whole silane, H2, O2, O3 and N2O, that is only among the forms in which it lands from the gas. Free molecules and solids were relaxed in rev-vdW-DF2 too, in cells and meshes of their own, and each method has one cutoff for them and the slab. Atoms count as bonded within 1.22 times the sum of their covalent radii plus 0.1 Å, and hollows of different stacking aren't told apart.", "search": "The learned potential PET-MAD began 18 scans and 40 guesses with the bonds half made, and refined the lowest, which it also tried at 24 other places. Another learned potential climbed from 32 copies of the lowest tops. DFT tried 4 of the lowest paths, and a lower one may exist. Moves between sites and conformers are taken to be faster than the step. One calculator jumped between all these structures, which is the likely cause of any warning on its trajectory's energy.", "known_errors": ["Against 15 barriers of small molecules on Ru, Rh, Ir and NiAl, derived from measurements (three are those of functionals that match molecular beams, one of them RPBE), the mean absolute error was 0.41 eV (46% of the mean size) in rev-vdW-DF2, 0.50 (55%) in r²SCAN+rVV10, 0.35 (39%) in optB88-vdW and 0.16 (18%) in RPBE. On average rev-vdW-DF2 put the 7 from the gas 0.56 eV (77%) too low, the 5 splittings on the surface 0.29 eV (31%) too low and the 3 recombinations 0.28 eV (22%) too high. In rev-vdW-DF2, 29 differences between them of over 0.2 eV (0.87 on average) were 58% off, and 86% had the right sign. So rev-vdW-DF2 missed our pass mark (0.2 eV and 25%, with differences under 50% off and 85% right in sign). RPBE met it. Trends between faces are barely tested. No measured case had a halogen, a precursor or a large ligand, or was on Mo or a silicide.", "A random 162 steps were searched again on PET-MAD alone, about three times as hard and from another seed. In rev-vdW-DF2 its top was over 0.1 eV lower (about 14% of a typical barrier) in 24, and that much higher in 11. Only 10 of the lower ones were converged saddles that lead to the products, and those were at most 0.5 eV lower.", "As a test of the program alone, VASP made r²SCAN+rVV10 single points on the same structures for 1099 steps of smaller fragments without spin. Its barriers differed from our DFT code's by a mean 0.004 eV (0.6% of their mean size), and by at most 0.03."], "outcome": "The top is a saddle that was converged on DFT's forces, with a negative curvature along its mode. DFT relaxations from its two sides gave the structures before and after it. Those could stop at 0.05 eV/Å, so either may be a shelf and no true minimum.", "top_above_the_reactants_eV": {"rev-vdW-DF2": 0.8, "r²SCAN+rVV10": 1.09, "optB88-vdW": 0.85, "RPBE": 0.86, "range": "0.29 eV, 32% of their mean size (0.29 eV without RPBE)"}, "top_above_the_free_molecule_eV": {"rev-vdW-DF2": -0.18, "r²SCAN+rVV10": 0.11, "optB88-vdW": -0.27, "RPBE": 1.34, "range": "1.61 eV, 339% of their mean size (0.38 eV without RPBE)", "signs": "differ"}, "reaction_energy_eV": {"rev-vdW-DF2": -0.97, "r²SCAN+rVV10": -0.85, "optB88-vdW": -0.93, "RPBE": -0.77, "range": "0.20 eV, 23% of their mean size (0.12 eV without RPBE)", "signs": "agree"}, "rates": {"about": "By transition-state theory, at kT/h over the highest in free energy of the top and the two sides, with no tunnelling, diffusion or count of equivalent paths. Where two fragments meet, a constant is per site, and is to be multiplied by both coverages. The adsorbate's atoms vibrate harmonically on a rigid slab, with imaginary modes and those under 50 cm⁻¹ raised to that, which understates the entropy of what is loosely bound.", "°C": [200, 300, 400], "forward": {"rev-vdW-DF2_zero_point_change_to_the_top_eV": -0.05, "rev-vdW-DF2_prefactor_over_the_top_at_300_°C_per_s": "1.4e+14", "log10_rate_constant_per_s": {"rev-vdW-DF2": [6.1, 7.6, 8.6], "r²SCAN+rVV10": [2.9, 5.0, 6.5], "optB88-vdW": [5.5, 7.1, 8.3], "RPBE": [5.4, 7.1, 8.2], "range": [3.2, 2.6, 2.1], "range_without_RPBE": [3.2, 2.6, 2.1]}}, "backward": {"rev-vdW-DF2_zero_point_change_to_the_top_eV": -0.06, "rev-vdW-DF2_prefactor_over_the_top_at_300_°C_per_s": "9.8e+12", "log10_rate_constant_per_s": {"rev-vdW-DF2": [-5.2, -2.0, 0.3], "r²SCAN+rVV10": [-7.1, -3.5, -1.0], "optB88-vdW": [-5.4, -2.1, 0.2], "RPBE": [-3.8, -0.8, 1.3], "range": [3.3, 2.7, 2.3], "range_without_RPBE": [1.9, 1.5, 1.3]}}, "from_the_gas": {"about": "Of an ideal gas that is trapped at every collision, and then either leaves or takes this step, on 15 sites a nm².", "collisions_per_site_and_s_at_10_Pa": [3700.0, 3400.0, 3100.0], "log10_chance_per_collision": {"rev-vdW-DF2": [-3.9, -4.0, -4.1], "r²SCAN+rVV10": [-7.0, -6.6, -6.3], "optB88-vdW": [-2.9, -3.2, -3.4], "RPBE": [-20.1, -17.4, -15.5], "range": [17.2, 14.2, 12.1], "range_without_RPBE": [4.1, 3.4, 2.9]}}}, "in_rev-vdW-DF2": {"apart": {"cyclo[CH(SiI3)CHCHCHCH]*": "C to 1 Si (×2)", "(Cp)*": "C to 1 Ti (×5)", "SiI3*": "I to 1 Si; Si to 1 Si and 1 Ti"}, "along_the_path": {"before": {"eV_against_the_top_on_the_structures_mesh": -0.69, "parting_Si2–C5_Å": 1.9, "bonded": "I to 1 Ti"}, "top": {"eV_against_the_top_on_the_structures_mesh": 0.0, "parting_Si2–C5_Å": 2.52, "bonded": "I to 1 Ti; C to 1 Si"}, "after": {"eV_against_the_top_on_the_structures_mesh": -0.73, "parting_Si2–C5_Å": 3.77, "bonded": "Si to 1 Si; I to 1 Ti; C to 1 Si"}}, "at_the_top": {"bonds_to_the_slab_Å": {"I4–Ti(s)": [3.03], "C13–Si(s)": [2.08]}, "own_bonds_Å": {"I1–Si2": 2.59, "Si2–I3": 2.54, "Si2–I4": 2.78, "C5–C7": 1.43, "C7–C9": 1.43, "C9–C11": 1.39, "C5–C13": 1.47, "C11–C13": 1.45}, "bader_charge_e": -0.85, "bader_charges_e": {"I1": -0.41, "Si2": 0.87, "I3": -0.4, "I4": -0.36, "C5": -0.15, "C7": -0.12, "C9": -0.04, "C11": -0.05, "C13": -0.42}, "work_function_eV": {"clean": 4.68, "with_it": 5.06}, "d_band_centre_of_the_bonded_atoms_when_clean_eV": 1.13, "largest_move_of_a_slab_atom_Å": 0.26, "wavenumbers_cm-1": "66i 16 22 25 33 40 53 68 75 80 84 98 139 158 201 244 270 300 507 575 731 755 798 815 846 890 919 975 995 1040 1045 1089 1231 1277 1319 1386 1444 3041 3072 3114 3125 3138", "structure_Å": "I1 0.00 0.00 3.18; Si2 1.23 2.24 3.66; I3 2.22 1.99 5.99; I4 3.46 1.66 2.11; C5 0.04 3.63 1.93; H6 0.57 2.90 1.32; C7 0.40 5.00 2.05; H8 1.41 5.40 1.93; C9 -0.70 5.70 2.63; H10 -0.70 6.75 2.90; C11 -1.77 4.83 2.77; H12 -2.76 5.07 3.16; C13 -1.40 3.54 2.21; H14 -1.88 2.60 2.49; Ti(s) 2.86 1.81 -0.85; Si(s) -1.83 3.82 0.19"}}, "notes": ["cyclo[CH(SiI3)CHCHCHCH]* is taken as it lands from the gas, with no full bond from its Si to the slab. A form with one may be much lower, and may be the one in which it lands on another face.", "In RPBE the reactant lies above the free molecule at this structure, so that method's rates here mean little."], "notes_on_the_results": {"doubts": ["(Cp)* moves an atom of the slab by 1.39 Å, so it doesn't simply lie on the face as that was cut."]}, "run_times": ["a search for a fragment's poses with the learned potential PET-MAD (86 atoms): 823 s on 16 vCPUs (AMD EPYC).", "a search for a step's saddles with the learned potential PET-MAD (86 atoms): 1,853 s on 16 vCPUs (Intel Xeon).", "rev-vdW-DF2 search for a saddle and its ends in our DFT code, with the learned potential PET-MAD choosing the steps, 2 runs (86 atoms): 621 to 1,407 s each on 16 vCPUs (AMD EPYC).", "rev-vdW-DF2 relaxation of a slab in our DFT code (72 atoms): 25 s on 16 vCPUs (AMD EPYC).", "rev-vdW-DF2 single point on a slab in our DFT code, with a search for lower electronic states, 3 runs (72 to 86 atoms): 14 to 370 s each on 16 vCPUs (AMD EPYC, Intel Xeon).", "r²SCAN+rVV10 single point on a slab in our DFT code, with a search for lower electronic states, 2 runs (72 to 86 atoms): 85 to 119 s each on 16 vCPUs (AMD EPYC).", "optB88-vdW single point on a slab in our DFT code, with a search for lower electronic states, 2 runs (72 to 86 atoms): 27 to 43 s each on 16 vCPUs (AMD EPYC).", "RPBE single point on a slab in our DFT code, with a search for lower electronic states, 2 runs (72 to 86 atoms): 19 to 29 s each on 16 vCPUs (AMD EPYC).", "searches for saddles and their ends with a learned potential, and not DFT (86 atoms): 29 s on one shared H100.", "rev-vdW-DF2 force constants of an adsorbate by finite differences in our DFT code, 3 runs (86 atoms): 294 to 503 s each on 16 vCPUs (AMD EPYC)."]}